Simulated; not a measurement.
{"formula": "Y2IrGe", "space_group": "P2_1/m", "property": "orbital make-up of the electronic states", "method": {"name": "r²SCAN, with Löwdin's projections of the states", "program": "our DFT code", "known_error": "In our tests on 61 crystals, our DFT code and VASP agreed within 0.05 eV on a centre and 1 point on a share nine times in ten, but another choice of orbitals often changes a share by 10 to 60% of itself, and typically moves a centre by 0.1 eV, or by 0.3 for an early metal's d and 0.7 for a metal's p."}, "notes": ["Our DFT code projects the states on free atoms' orbitals, made orthogonal by Löwdin's method, and our own script averages over energy, so counts and shares are approximate.", "A shell's centre is the mean energy of the middle 80% of its filled states, over all its element's atoms, and its marks are the means around their 10% and 90% points. Its count includes its share of the bonds, so a formally empty shell has one too.", "Energies are from the Fermi level, and states are counted down to −12 eV, or −17 for Y 4d, Ge 4s and Ge 4p. A shell may have gaps between its marks, so its centre is a mean and needn't be a level. Weight in a distant band can pull a mark far out, and the centre too.", "Densities of states are of both spins, and are converged to about 5%, except beside narrow peaks and in dips. Those at the Fermi level are averaged over about 0.1 eV, so beside a steep edge they take in its tail.", "The rest of the states lies in shells that aren't named, such as most elements' outer s, or in no orbital, as between the atoms. Most metals' empty p shells aren't projected on, so their neighbours' counts and shares take in part of that weight.", "The d shell of Y is wide enough to take in part of the neighbours' states, so its weight in the filled states and at the Fermi level can be too high.", "These states are calculated without spin–orbit coupling, which would split Ir 5d."], "structure": {"cell": {"a": 5.811, "b": 4.1, "c": 8.07, "beta": 111.1}, "sites": [["Y", "2e", 0.1853, 0.25, 0.4108], ["Y", "2e", 0.7291, 0.25, 0.9445], ["Ir", "2e", 0.14, 0.25, 0.7859], ["Ge", "2e", 0.6275, 0.25, 0.2928]], "relaxed_in": "r²SCAN", "starting_structure": "a calculated one from the Alexandria database"}, "values": {"filled_shells": {"Y 4d": {"electrons_per_atom": 2.0, "centre_eV": -2.06, "lower_mark_eV": -5.5, "upper_mark_eV": -0.3}, "Ir 5d": {"electrons_per_atom": 8.1, "centre_eV": -2.41, "lower_mark_eV": -3.5, "upper_mark_eV": -1.1}, "Ge 4s": {"electrons_per_atom": 1.4, "centre_eV": -8.59, "lower_mark_eV": -9.2, "upper_mark_eV": -4.5}, "Ge 4p": {"electrons_per_atom": 3.1, "centre_eV": -2.41, "lower_mark_eV": -4.4, "upper_mark_eV": -0.3}}, "states_at_the_fermi_level_per_eV_per_atom": 0.7, "mean_states_per_eV_per_atom_in_ranges_from_the_fermi_level": {"−1.5 to 0 eV": 0.74, "−0.3 to 0 eV": 0.95, "0 to 0.3 eV": 0.5, "0 to 1.5 eV": 0.55}, "shares_at_the_fermi_level_percent": {"Y 4d": 41, "Ge 4p": 28, "Ir 5d": 18, "Ge 4s": 1, "the rest": 11}, "states_at_the_fermi_level_per_eV_per_atom_of_its_element": {"Y 4d": 0.57, "Ir 5d": 0.52, "Ge 4s": 0.035, "Ge 4p": 0.8}}, "ground_state": {"method": "r²SCAN", "program": "our DFT code", "energy_above_hull_meV_per_atom": 22, "magnetic_order": "none"}, "notes_on_the_results": {"notes": ["Within 1.5 eV of the Fermi level the density of states, per eV and atom and averaged over about 0.1 eV, is highest (1.00) at −0.30 eV. It stays above half of that from −1.23 to +0.13 eV. Within 1.5 eV of the Fermi level it is lowest (0.30) at +0.45 eV."]}, "run_times": {"this_property": ["Our DFT code, r²SCAN single point with density of states (8 atoms, 315 k-points, 1,728-point k-mesh for the density of states): 36 s on 16 vCPUs (AMD EPYC)."]}}